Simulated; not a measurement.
{"formula": "CaTiSiO5", "space_group": "C2/c", "property": "thermal expansion", "method": {"name": "the quasi-harmonic approximation to first order (Grüneisen's relation), by finite displacements in r²SCAN", "program": "The DFT code for the forces and stresses, with our own scripts for the phonons and their sums", "known_error": "In our test of r²SCAN on 31 insulators without moments, mostly simple and all bonded in three dimensions, which left out unsettled results, the mean coefficient near 300 K was typically 9% from the measured one, and nine in ten were within 20%."}, "notes": ["Wavevectors q are in the reciprocal axes of the conventional cell.", "The remaining notes are on the crystal's structure and ground state.", "A measured crystal that otherwise matches it is reported with a distortion to a lower symmetry, which the calculated one lacks.", "In a wide-gap oxide of Ti, V, Nb, Ta, Mo or W, the gap in r²SCAN is typically 0 to 15% below the measured edge of absorption, by our tests."], "caution": "Some of these results are doubtful; see the notes after them.", "values": {"mean_linear_expansion_at_300_K_1e-6_per_K": null}, "structure": {"cell": {"a": 6.574, "b": 8.697, "c": 7.038, "beta": 113.81}, "sites": [["Ca", "4e", 0, 0.3296, 0.25], ["Ti", "4a", 0, 0, 0], ["Si", "4e", 0, 0.681, 0.25], ["O", "4e", 0, 0.0702, 0.25], ["O", "8f", 0.1013, 0.2125, 0.6169], ["O", "8f", 0.1853, 0.4352, 0.9102]], "relaxed_in": "r²SCAN", "starting_structure": "a calculated one from the Materials Project"}, "measured": ["The measured bulk modulus is 123.3 GPa, by high-pressure x-ray diffraction, on a powder, for the crystal whose published structure has space group P2_1/c (Angel et al., American Mineralogist, 1999).", "The measured heat capacity is 17.36 J/(K·mol of atoms), at 298 K, for the crystal whose published structure has space group P2_1/c (assessed by Robie and Hemingway, U.S. Geological Survey Bulletin 2131, 1995)."], "ground_state": {"method": "r²SCAN", "program": "dft", "energy_above_hull_meV_per_atom": 0, "magnetic_order": "none"}, "notes_on_the_results": {"notes": ["The expansion isn't settled, since at the wavevectors that were sampled some modes change so steeply with strain that by 300 K the terms which this first-order theory leaves out are large. The mode most at fault lies at 47 cm⁻¹, with 53% of its kinetic energy on Ti, and has a Grüneisen parameter of 20.7. Taken at face value it gives a mean linear coefficient of 12.4 × 10⁻⁶/K. The numbers that follow may be far off, and aren't counted as results. The phonons are frozen waves at one special wavevector, in a supercell of 32 atoms, with the crystal pulled and pushed by up to 0.8%. The wavevectors were chosen from the lattice alone, since none of the learned potentials could guide the choice.", "At 300 K the mean linear coefficient is 12.4 × 10⁻⁶/K: 1.5 along a, 5.5 along b and 35.7 along c. The mean coefficient is 8.2 at 100 K, 11.0 at 200 K, 13.2 at 400 K and 13.7 at 500 K. By 700 K its length in one direction has changed by over 1.7%, beyond which this first-order theory isn't trusted. At face value, and if the crystal stays solid, it gives 14.1 at 700 K, 14.4 at 1000 K, 14.5 at 1300 K and an average of 13.9 from 300 to 1000 K, which isn't counted as a result. The modes and the stiffness are kept as at 0 K, so above 300 K a real crystal's coefficient usually rises further than these do.", "At 300 K the coefficient is the mean Grüneisen parameter, 1.89, times the heat capacity, 2.52 J/(K cm³), over three times the bulk modulus, 128.1 GPa by Reuss's bound, all at the volume that zero-point motion gives at 0 K. The first two multiply to the thermal pressure coefficient, by which the pressure rises at fixed volume: 4.77 MPa/K. The full quasi-harmonic approximation, which lets the crystal soften as it swells, runs away by 300 K. Here the full approximation takes each frequency as a straight line in the strain. In our test on seven cubic crystals, a fifth to a third of its rise over the first-order value came from that simplification.", "The lowest third of the modes, at 173 cm⁻¹ on average and with 42% of their kinetic energy on O, have a Grüneisen parameter of 3.08, and add 9.0 × 10⁻⁶/K to the mean coefficient. For the middle third (363 cm⁻¹, 75% on O) those are 1.05 and 2.5, and for the highest (741 cm⁻¹, 70% on O) 0.74 and 0.9. Each parameter may be off by 0.4 or more. Modes with a negative Grüneisen parameter cancel under 1% of what the rest adds.", "In so low a symmetry the expansion's principal directions needn't be the cell's axes. The three principal coefficients are −4.0, 5.5 and 35.7 × 10⁻⁶/K at 300 K. The lowest lies at 22° to a, 90° to b and 88° to c, and the highest at 68° to a, 90° to b and 2° to c. At that rate β changes by +0.71° for each 1000 K.", "Zero-point motion changes the static crystal's volume by +0.81%, and warming to 300 K by a further +0.80%, which makes 11.69 Å³ per atom. That takes the bulk modulus from the static crystal's 131.5 GPa to 126.3. The heat capacity at 300 K is 17.6 J/(K·mol of atoms) at constant volume, and 18.0 at constant pressure.", "The calculated modes' frequencies follow, in cm⁻¹ at the volume of 0 K, with each one's Grüneisen parameter under an even pressure in brackets. At q = (1/2, 1/2, 0): 38 (25), 87 (3.30), 106 (−0.63), 106 (3.13), 138 (3.15), 145 (3.21), 171 (0.59), 177 (0.28), 192 (2.08), 196 (0.48), 211 (2.39), 221 (0.55), 227 (2.01), 232 (0.96), 256 (0.54), 257 (0.48), 279 (1.95), 280 (0.19), 281 (1.73), 293 (0.73), 303 (1.13), 314 (1.75), 321 (0.85), 354 (1.38), 369 (1.06), 370 (0.41), 388 (0.75), 422 (0.36), 444 (1.27), 447 (0.98), 464 (1.59), 486 (0.42), 513 (0.93), 523 (0.82), 538 (0.46), 555 (0.57), 560 (0.47), 563 (0.70), 628 (0.96), 763 (1.32), 845 (0.67), 859 (0.84), 878 (0.96), 882 (0.88), 883 (0.65), 900 (0.48), 949 (0.76), 1012 (0.51).", "In DFT the crystal has no imaginary mode at the wavevectors that were calculated for these numbers, at the volume that it has at rest. But in the learned potentials PET-OMAD, PET-MAD and PET-OMat, which relax the structure in place of DFT, the crystal has imaginary modes of 45i, 68i and 56i cm⁻¹ at rest or under a slight strain. None of the distortions that DFT tried, which a separate search in learned potentials chose and which were frozen in with nothing relaxed, lowers its energy by as much as 0.3 meV per atom. If it has a very soft mode after all, so few wavevectors miss what that adds. Left out are defects, melting and other changes of phase, and any anharmonicity beyond the modes' shift with strain.", "A separate calculation of its harmonic spectrum, by frozen waves, found no imaginary mode at its own wavevectors."]}, "run_times": {"this_property": ["The learned potential PET-OMAD, relaxation, and quasi-harmonic phonons in supercells (16-atom unit cell): 82 s on 16 vCPUs (Intel Xeon).", "The learned potential PET-MAD, relaxation, and quasi-harmonic phonons in supercells (16-atom unit cell): 2.1 min on 16 vCPUs (Intel Xeon).", "The learned potential PET-OMat, relaxation, and quasi-harmonic phonons in supercells (16-atom unit cell): 1.8 min on 16 vCPUs (AMD EPYC).", "The learned potential PET-MAD, search for soft phonons and shears in small supercells, with nothing relaxed (16-atom unit cell, 6 irreducible q-points): 40 s on 4 vCPUs (AMD EPYC).", "The learned potential PET-OMat, search for soft phonons and shears in small supercells, with nothing relaxed (16-atom unit cell, 6 irreducible q-points): 29 s on 4 vCPUs (AMD EPYC).", "r²SCAN single point, 223 runs: from 11 s (16 atoms, 245 k-points) to 1.8 min (32 atoms, 48 k-points) on 16 vCPUs, summing to 85 min.", "r²SCAN single point, 50 runs (16 atoms, 144 k-points): 19 to 35 s each on 4 vCPUs (Intel Xeon), summing to 22 min.", "Together these used 26 vCPU-hours."]}}